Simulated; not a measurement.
{"formula": "CdNiSnO4", "space_group": "Imma", "property": "band gap", "method": {"name": "HSE06, without phonons or spin–orbit coupling, but for the values that name the coupling", "program": "dft", "known_error": "In our tests on 44 magnetic insulators of 3d metals, HSE06 missed the measured gap, mostly an edge of absorption, by 0.7 eV on average, and was usually too wide."}, "notes": ["Whether the gap is direct is judged in the zone of the magnetic cell, which is twice as large as the crystal's primitive cell and folds its bands.", "That is with the moments along c, and is only an estimate, since a magnet's band edges may be other states in the two methods.", "The remaining notes are on the crystal's structure and ground state.", "r²SCAN+U can choose the wrong magnetic order, or give one to a crystal that really has none."], "values": {"band_gap_eV": 2.08, "gap_type": "direct", "least_direct_gap_eV": 2.08, "band_gap_with_spin_orbit_eV": 2.08, "sizes_of_the_largest_moments_within_atomic_spheres_μB": {"Ni": 1.72}}, "structure": {"cell": {"a": 6.232, "b": 6.38, "c": 8.86}, "sites": [["Cd", "4e", 0, 0.25, 0.638], ["Ni", "4c", 0.25, 0.25, 0.25], ["Sn", "4a", 0, 0, 0], ["O", "8h", 0, 0.0332, 0.2287], ["O", "8i", 0.2196, 0.25, 0.0091]], "relaxed_in": "r²SCAN+U (U = 2.4 eV on Ni)", "starting_structure": "a calculated one from the Alexandria database"}, "ground_state": {"method": "r²SCAN+U", "program": "dft", "energy_above_hull_meV_per_atom": 0, "band_gap_eV": 1.08, "band_gap_with_spin_orbit_eV": 1.08, "magnetic_order": "antiferromagnetic"}, "notes_on_the_results": {"notes": ["Spin–orbit coupling doesn't change the gap in r²SCAN+U on this structure, and so is taken not to change HSE06's."]}, "run_times": {"this_property": ["HSE06 single point with band energies (28 atoms, 24 k-points, bands at 2 k-points, spin-polarised): 61 s on 16 vCPUs (AMD EPYC)."]}}